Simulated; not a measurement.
{"formula": "TeO2", "space_group": "Pbca", "property": "point defect", "of": {"defect": "interstitial Cu"}, "method": {"name": "HSE06 supercell at one k-point, with the atoms held where r²SCAN+rVV10 left them after a search in PBEsol, and corrected for its size", "program": "VASP 6.6.1, with our DFT code for the band gap and the permittivities, and pydefect 0.10.1 for the correction", "known_error": "This sort of defect wasn't checked systematically, but donors' levels deeper than 0.1 eV were 0.3 eV from measured ones on average, and anion vacancies' 0.5 eV."}, "notes": ["Charges from +3 to −1 were calculated, in a supercell of 96 atoms whose images lie 11.2 Å apart. There, at one mean-value k-point, away from Γ, VASP relaxed 15 defect structures with PBEsol, and then, with r²SCAN+rVV10, the best at each charge that the defect held. A relaxation stops, often at its first step in the second functional, once it is predicted to gain under 4 meV more in the first or 8 meV in the second, and that gain is counted. One that runs out of steps may have up to 50 meV left. The size correction (after Kumagai and Oba) uses a static permittivity of 8 to 23 by axis.", "Where Cu has a partly filled d or f shell, its levels are less sure, since its structures and spins are r²SCAN's, and a hybrid too can misplace such a shell.", "Each charge's spin was chosen in PBEsol, at a k-point that splits degenerate levels, so a higher one may be the true one. Only its likeliest places were calculated, so a lower one may have been missed. Only the nearest neighbours are listed, so longer bonds may be left out.", "The remaining notes are on the crystal's structure and ground state.", "A real form can lie above another if it is made at high pressure or temperature. DFT can also misrank two forms, as r²SCAN puts rutile above anatase, and hcp Co above bcc.", "The gap in r²SCAN+rVV10 is typically 20 to 30% too narrow, by our tests."], "caution": "Some of these results are doubtful; see the notes after them.", "values": {"host_band_gap_eV": 3.29, "stable_charges": null, "transition_levels": [{"charges": "+2/+1", "above_valence_band_eV": 1.44, "below_conduction_band_eV": 1.85}, {"charges": "+1/-1", "above_valence_band_eV": null, "below_conduction_band_eV": null}]}, "structure": {"cell": {"a": 5.359, "b": 5.61, "c": 12.159}, "sites": [["Te", "8c", 0.0205, 0.123, 0.1177], ["O", "8c", 0.139, 0.1697, 0.9715], ["O", "8c", 0.2137, 0.0808, 0.6666]], "relaxed_in": "r²SCAN+rVV10", "starting_structure": "a measured one from the Crystallography Open Database"}, "ground_state": {"method": "r²SCAN+rVV10", "program": "our DFT code", "energy_above_hull_meV_per_atom": 7, "magnetic_order": "none"}, "notes_on_the_results": {"notes": ["VASP then ran HSE06 on four of the defect's structures and on the perfect cell, with the atoms held. Those are the states that were stable in r²SCAN or might become so, and the hybrid hasn't tested any other charge. The valence-band top is the perfect cell's highest level, moved by r²SCAN's step from its k-point to the true top, and the gap of 3.3 eV is HSE06's by our DFT code. These values leave out spin–orbit coupling, which narrows the ground state's gap by 0.07 eV.", "As the Fermi level rises through the gap, the defect's charge seems to go from +2 to +1, then −1. (+2/+1) lies 1.44 eV above the valence-band top and 1.85 eV below the conduction-band bottom. (+1/−1) isn't settled: at a charge of 0, its electron might trap itself in so polar a crystal, and no distortion that would trap it was calculated. Whatever that state's energy, the charges +1 and −1 cross 2.87 eV above the valence-band top and 0.42 eV below the conduction-band bottom, so the donor level is at least that deep. The charge of −1 may not be stable at all, since the state at a charge of 0 may lie lower.", "Counting from the valence-band top, the study from r²SCAN+rVV10's energies, in the same gap, has (+2/+1) at 1.33 eV; (+1/−1) unsettled at 2.76 eV.", "At a charge of +1, it has 3 O at 1.94 to 2.04 Å. At a charge of +2, with one unpaired electron and 72% of the atoms' spin on one Cu, it has 4 O at 1.92 to 2.02 Å. At a charge of −1, it has 3 O at 2.01 to 2.30 Å, and one O atom has moved 0.9 Å away from it.", "HSE06 often makes so wide a gap too narrow, by a few tenths of an eV or, in the widest, by over 2 eV, so levels may lie further from one edge or both than is given, and one just inside the true gap may be missed.", "The remaining notes are on the crystal's structure and ground state.", "The crystal lies 7 meV per atom above another structure of this formula, a measured one (COD 1530871) in space group P4_32_12, whose strongest bonds, judged by their lengths, form a three-dimensional network."]}, "run_times": {"this_property": ["Our DFT code, r²SCAN single point, 2 runs (24 atoms): 9 s (24 k-points) and 24 s (100 k-points) on 4 vCPUs (AMD EPYC).", "Our DFT code, r²SCAN single point with band energies (24 atoms, 24 k-points, bands at 70 k-points): 13 s on 16 vCPUs (AMD EPYC).", "Our DFT code, r²SCAN single point with band energies, 2 runs (24 atoms): 12 s (24 k-points, bands at 12 k-points) and 24 s (64 k-points, bands at 4 k-points) on 4 vCPUs (AMD EPYC).", "Our DFT code, HSE06 single point with band energies (24 atoms, 24 k-points, bands at 1 k-point): 91 s on 16 vCPUs (AMD EPYC).", "Our DFT code, r²SCAN DFPT Γ-point phonons, permittivity and Born charges with their ground state (24 atoms, 48 k-points, further k-points of its own for the field's response): 84 s on 16 vCPUs (AMD EPYC).", "pydefect, finite-size charge corrections, 21 runs: 2 to 4 s each on 4 vCPUs (AMD EPYC), summing to 65 s.", "Its runs, timed or not, include those on the perfect crystal, and the semilocal search for the defect's structures."]}}